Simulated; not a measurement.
{"formula": "Ga2O3", "space_group": "R-3c", "property": "a dopant's or impurity's charge states, levels and formation energy", "of": {"defect": "C on O's site"}, "series": ["Guests on O's site in Ga2O3 (R-3c)", "C on O's site in different crystals"], "results": {"r²SCAN": {"method": {"name": "r²SCAN supercell at one k-point, searched from several starting structures in PBEsol, corrected for its size, and set against HSE06's band edges, with the energies of the states that are stable or nearly so from a larger supercell of 190 atoms", "program": "VASP 6.6.1 for the supercells and the alignment of the band edges, and our DFT code for the host's permittivities, gap in HSE06 and competing phases, with our own scripts for the search, the relaxations and the size correction", "known_error": "As it's run here, against 16 measured levels of s and p elements on a site (12 in Si or Ge), this method was 0.09 eV off on average, or 7% of the gap (34% at worst), where guessing mid-gap is 31% off. That passed our mark. It gave no value for 2 more. The tests of the method as it's run here weren't blind: the calculation, and our rules for which values count, were refined after results on those cases had been seen, though nothing was fitted to them. Formation energies were checked only for 8 interstitial 3d metals in Si, and were 0.43 eV (16%) from measured ones on average, and mostly too low.", "formation_energies": "They are VASP's, all lowered by 0.32 eV, which is our DFT code's difference from it on single points at a charge of +4, each with its own elements. That is because VASP's PAW files here are lighter. At a charge of +6 the shifted energy still lies about 0.34 eV above our DFT code's. The codes' difference can change with the guest's valence and bonds, so at another charge most of that shift may not apply."}, "values": {"host_band_gap_in_HSE06_eV": 4.64, "stable_charges": [6, 4, 2, 0, -1, -2], "further_charges_may_be_stable": true, "transition_levels": [{"charges": "+6/+4", "above_valence_band_eV": 1.84, "below_conduction_band_eV": 2.8}, {"charges": "+4/+2", "above_valence_band_eV": 2.58, "below_conduction_band_eV": 2.06}, {"charges": "+2/0", "above_valence_band_eV": 2.74, "below_conduction_band_eV": 1.9}, {"charges": "0/-1", "above_valence_band_eV": 2.82, "below_conduction_band_eV": 1.82}, {"charges": "-1/-2", "above_valence_band_eV": 3.99, "below_conduction_band_eV": 0.65}], "formation_energy_with_fermi_level_at_valence_band_top_eV": {"+6": -9.59, "+5": -7.17, "+4": -5.91, "+3": -3.21, "+2": -0.76, "+1": 2.05, "0": 4.72, "-1": 7.54, "-2": 11.53}, "formation_energy_with_fermi_level_in_mid_gap_eV": 3.37, "growth_for_these_energies": {"favours_the_defect": "most", "chemical_potentials_from_elements_at_0_K_eV": {"C": 0.0, "O": -3.34}, "in_equilibrium_with": ["elemental C", "solid GaO from our own calculations"]}, "unpaired_electrons": {"+6": 0, "+4": 0, "+2": 0, "0": 2, "-1": 1, "-2": 0}}, "bader_charges": {"method": "Bader's partition of r²SCAN's density in our DFT code, on VASP's structures and spins, in units of e. They are usually much smaller than formal charges.", "by_the_cell's_charge": {"+6": {"guest": 2.35, "atom_that_it_replaces": -1.34, "nearest_neighbours": [{"element": "O", "count": 3, "in_the_perfect_crystal": -1.34}]}, "+4": {"guest": 1.19, "atom_that_it_replaces": -1.34, "nearest_neighbours": [{"element": "O", "count": 2, "in_the_perfect_crystal": -1.34}]}, "+2": {"guest": 0.05, "atom_that_it_replaces": -1.34, "nearest_neighbours": [{"element": "O", "count": 2, "mean_charge": -1.19, "in_the_perfect_crystal": -1.34}]}, "0": {"guest": -1.07, "atom_that_it_replaces": -1.34, "nearest_neighbours": [{"element": "Ga", "count": 4, "mean_charge": 1.91, "in_the_perfect_crystal": 2.01}]}, "−1": {"guest": -1.38, "atom_that_it_replaces": -1.34, "nearest_neighbours": [{"element": "Ga", "count": 4, "mean_charge": 1.86, "in_the_perfect_crystal": 2.01}]}, "−2": {"guest": -1.65, "atom_that_it_replaces": -1.34, "nearest_neighbours": [{"element": "Ga", "count": 4, "mean_charge": 1.79, "in_the_perfect_crystal": 2.01}]}}}, "second_code": {"method": "Our DFT code repeated the stable states in r²SCAN as single points on VASP's structures and spins, with its own PAW files and its own energies of the elements. It then searched each for a lower electronic state, with the spin free and the atoms held. The structures, the band edges, any change in a larger supercell and any hydrogen-like estimate are taken from the first calculation, so those aren't checked.", "levels_above_valence_band": {"(+6/+4)": {"VASP_eV": 1.84, "dft_eV": 2.01, "difference_as_percent_of_the_gap": 3.6}, "(+4/+2)": {"VASP_eV": 2.58, "dft_eV": 2.63, "difference_as_percent_of_the_gap": 1.1}, "(+2/0)": {"VASP_eV": 2.74, "dft_eV": 2.81, "difference_as_percent_of_the_gap": 1.6}, "(0/−1)": {"VASP_eV": 2.82, "dft_eV": 2.81, "difference_as_percent_of_the_gap": -0.1}, "(−1/−2)": {"VASP_eV": 3.99, "dft_eV": 3.94, "difference_as_percent_of_the_gap": -1.2}}, "formation_energy_from_the_elements_in_mid_gap": {"VASP_eV": 7.02, "dft_eV": 6.7, "difference_as_percent": -4.5}, "search_by_charge": {"+6": "It found no state more than 0.05 eV lower.", "+4": "It found no state more than 0.05 eV lower.", "+2": "It found no state more than 0.05 eV lower.", "0": "It found no state more than 0.05 eV lower.", "−1": "It found no state more than 0.05 eV lower.", "−2": "It found no state more than 0.05 eV lower."}}, "g0w0": {"method": "Our DFT code ran G₀W₀ from r²SCAN, without spin–orbit coupling, on the host's own cell, with a k-mesh of 3×3×3, and on the defect's closed shells, with the supercell's 80 sites and one k-point. A closed shell's quasiparticle gives the level with the atoms held, and our own code corrects that for the cell's size, taking its charge as a point. VASP's energy of the relaxation that follows is added where an electron leaves, and subtracted where one arrives. A level that takes several electrons at once is the mean of its steps. These levels weren't converged in the cell's size or checked against measurements, and a d or f level can depend strongly on the functional from which G₀W₀ starts.", "host's_gap_eV": 5.32, "levels": {"(+4/+2)": {"r²SCAN's_level_as_percent_of_HSE06's_gap": 56, "G₀W₀'s_level_above_its_valence_band_eV": 2.82, "as_percent_of_its_gap": 53, "steps": [{"from_charge": 4, "to_charge": 3, "G₀W₀'s_level_with_the_atoms_held_eV": 5.08, "change_in_a_larger_supercell_eV": 0.16}, {"from_charge": 2, "to_charge": 3, "G₀W₀'s_level_with_the_atoms_held_eV": 1.42, "r²SCAN's_relaxation_energy_eV": 1.12, "change_in_a_larger_supercell_eV": -0.02}]}, "(−1/−2)": {"r²SCAN's_level_as_percent_of_HSE06's_gap": 86, "G₀W₀'s_level_above_its_valence_band_eV": 4.12, "as_percent_of_its_gap": 77, "steps": [{"from_charge": -2, "to_charge": -1, "G₀W₀'s_level_with_the_atoms_held_eV": 3.06, "r²SCAN's_relaxation_energy_eV": 1.06}]}}}}, "HSE06": {"method": {"name": "HSE06 supercell at one k-point, with the atoms relaxed from where r²SCAN left them after a search in PBEsol, and corrected for its size, with r²SCAN's changes of energy in a larger supercell of 190 atoms", "program": "Our DFT code, after the semilocal runs in VASP 6.6.1, with our own scripts for the search, the relaxations and the size correction", "known_error": "As it's run here, against 18 measured levels of s and p elements on a site (13 in Si or Ge), this method was 0.08 eV off on average, or 9% of the gap (36% at worst), and mostly too high, where guessing mid-gap is 32% off. That passed our mark. The tests of the method as it's run here weren't blind: the calculation, and our rules for which values count, were refined after results on those cases had been seen, though nothing was fitted to them."}, "values": {"host_band_gap_eV": 4.64, "stable_charges": [6, 4, 2, -1, -2], "further_charges_may_be_stable": true, "transition_levels": [{"charges": "+6/+4", "above_valence_band_eV": 2.19, "below_conduction_band_eV": 2.45}, {"charges": "+4/+2", "above_valence_band_eV": 2.61, "below_conduction_band_eV": 2.03}, {"charges": "+2/-1", "above_valence_band_eV": 2.94, "below_conduction_band_eV": 1.7}, {"charges": "-1/-2", "above_valence_band_eV": 3.86, "below_conduction_band_eV": 0.78}]}, "second_code": {"method": "For a random sample, VASP repeated this study in HSE06 with its own PAW files, from the same structures of r²SCAN's, which it relaxed. It shares the host's gap, the step from the supercell's k-point to the valence-band top, the permittivity and r²SCAN's changes in a larger supercell. It tried only the spins that r²SCAN had, and made no search for a lower state.", "levels_above_valence_band": {"(+6/+4)": {"dft_eV": 2.19, "VASP_eV": 2.08, "difference_as_percent_of_the_gap": -2.2}, "(+4/+2)": {"dft_eV": 2.61, "VASP_eV": 2.58, "difference_as_percent_of_the_gap": -0.7}, "(+2/−1)": {"dft_eV": 2.94, "VASP_eV": 2.92, "difference_as_percent_of_the_gap": -0.5}, "(−1/−2)": {"dft_eV": 3.86, "VASP_eV": 3.87, "difference_as_percent_of_the_gap": 0.2}}, "formation_energy_from_the_elements_in_mid_gap": {"dft_eV": 6.33, "VASP_eV": 6.52, "difference_as_percent": 3.1}}}, "DD-RSH-CAM": {"method": {"name": "DD-RSH-CAM supercell at one k-point, with the atoms relaxed from where r²SCAN left them after a search in PBEsol, and also from where the other hybrid did, and corrected for its size, with r²SCAN's changes of energy in a larger supercell of 190 atoms", "program": "Our DFT code, after the semilocal runs in VASP 6.6.1, with our own scripts for the search, the relaxations and the size correction", "known_error": "As it's run here, against 16 measured levels of s and p elements on a site (13 in Si or Ge), this method was 0.10 eV off on average, or 10% of the gap (42% at worst), and mostly too high, where guessing mid-gap is 31% off. That passed our mark. It gave no value for 2 more. The tests of the method as it's run here weren't blind: the calculation, and our rules for which values count, were refined after results on those cases had been seen, though nothing was fitted to them."}, "values": {"host_band_gap_eV": 5.89, "stable_charges": [6, 4, 2, -1, -2], "transition_levels": [{"charges": "+6/+4", "above_valence_band_eV": 3.24, "below_conduction_band_eV": 2.66}, {"charges": "+4/+2", "above_valence_band_eV": 3.58, "below_conduction_band_eV": 2.32}, {"charges": "+2/-1", "above_valence_band_eV": 3.86, "below_conduction_band_eV": 2.03}, {"charges": "-1/-2", "above_valence_band_eV": 4.87, "below_conduction_band_eV": 1.03}]}, "second_code": {"method": "For a random sample, VASP repeated this study in DD-RSH-CAM with its own PAW files, from the same structures of r²SCAN's, which it relaxed. It shares the host's gap, the step from the supercell's k-point to the valence-band top, the permittivity and r²SCAN's changes in a larger supercell. It tried only the spins that r²SCAN had, and made no search for a lower state.", "levels_above_valence_band": {"(+6/+4)": {"dft_eV": 3.24, "VASP_eV": 3.1, "difference_as_percent_of_the_gap": -2.4}, "(+4/+2)": {"dft_eV": 3.58, "VASP_eV": 3.54, "difference_as_percent_of_the_gap": -0.6}, "(+2/−1)": {"dft_eV": 3.86, "VASP_eV": 3.81, "difference_as_percent_of_the_gap": -0.8}, "(−1/−2)": {"dft_eV": 4.87, "VASP_eV": 4.88, "difference_as_percent_of_the_gap": 0.2}}}}}, "formation_energy_from_the_elements_in_mid_gap": {"about": "The guest comes from its element at 0 K, and any atom that it replaces returns to its own, so no compound limits their chemical potentials. The Fermi level is in the middle of HSE06's gap, and each method has its own lowest charge there. The elements have r²SCAN's structures and magnetic orders in each method, but for weak moments and moves worth under 0.05 eV, and any change that r²SCAN found in a larger supercell is added in each. Unless it's noted otherwise, the r²SCAN and rev-vdW-DF2 values are VASP's, shifted by our DFT code's difference from it on single points in r²SCAN. The HSE06 value comes from the same code and supercells as its levels, with no dispersion forces. The rev-vdW-DF2 value comes from single points in VASP on r²SCAN's structures and spins, at each charge within 0.5 eV of the lowest in r²SCAN. HSE06's and rev-vdW-DF2's formation energies haven't been checked against measurements. The shift of VASP's values is 0.32 eV downwards.", "r²SCAN": {"program": "VASP, shifted towards our DFT code", "charge": 4, "energy_eV": 6.7}, "HSE06": {"program": "our DFT code", "charge": 4, "energy_eV": 6.33, "by_charge_with_fermi_level_at_valence_band_top_eV": {"+6": -7.32, "+4": -2.95, "+2": 2.27, "−1": 11.09, "−2": 14.95}}, "rev-vdW-DF2": {"program": "VASP, shifted towards our DFT code", "charge": 4, "energy_eV": 6.35}, "agreement": {"on_the_sign": "they agree", "spread_eV": 0.37, "spread_as_percent_of_the_mean_size": 6}}, "explaining_quantities": {"about": "These are for the first supercell, and the charges that came out stable, except those whose energy is only an estimate. Each functional relaxes from the last one's structure, and stops once it's predicted to gain under 8 meV more (16 in r²SCAN, after its first step), so distances may be a few hundredths of an Å off its own minimum, or still the last one's. One k-point can split bonds that should be equal, by as much as 6% for a soft centre in a narrow gap, and so a splitting of that size doesn't show a real distortion. A guest's move off its site may be false too. Orbitals are Kohn–Sham ones at the supercell's one k-point, which misses the band edges, and count from that functional's own valence-band top with no correction for the cell's charge, so they aren't transition levels. The nearest atoms needn't all be bonded.", "host_band_edges_on_r²SCAN's_structure_with_the_mean_potentials_aligned": {"r²SCAN": {"valence_band_top_eV": 0.0, "conduction_band_bottom_eV": 3.54}, "HSE06": {"valence_band_top_eV": -0.8, "conduction_band_bottom_eV": 3.83}}, "host_static_permittivity_in_r²SCAN_principal_values": [12.3, 12.3, 18.1], "r²SCAN": {"moments_and_shares": "within VASP's atomic spheres", "nearest_atoms_of_the_replaced_atom_Å": {"Ga": [1.93, 1.93, 2.07, 2.07]}, "by_charge": {"+6": {"nearest_atoms_Å": {"O": [1.3], "Ga": [2.47]}, "guest_off_its_site_Å": 1.34, "largest_move_of_a_host_atom_Å": 2.53, "the_cell's_moment_μB": 0, "highest_filled_orbital": {"eV": -0.14, "percent_on_the_guest": 0}, "lowest_empty_orbital": {"eV": 3.94, "percent_on_the_guest": 1}}, "+4": {"nearest_atoms_Å": {"O": [2.85, 2.85]}, "guest_off_its_site_Å": 1.45, "largest_move_of_a_host_atom_Å": 1.46, "the_cell's_moment_μB": 0, "highest_filled_orbital": {"eV": 0.85, "percent_on_the_guest": 32}, "lowest_empty_orbital": {"eV": 4.36, "percent_on_the_guest": 5}}, "+2": {"nearest_atoms_Å": {"O": [1.48, 1.51], "Ga": [2.01, 2.01]}, "guest_off_its_site_Å": 1.19, "largest_move_of_a_host_atom_Å": 0.77, "the_cell's_moment_μB": 0, "highest_filled_orbital": {"eV": 1.87, "percent_on_the_guest": 27}, "lowest_empty_orbital": {"eV": 4.53, "percent_on_the_guest": 2}}, "0": {"no_atom_moved_in_this_functional": true, "nearest_atoms_Å": {"Ga": [1.95, 1.96, 2.17, 2.18]}, "guest_off_its_site_Å": 0.09, "largest_move_of_a_host_atom_Å": 0.08, "the_cell's_moment_μB": 2, "moment_on_the_guest_μB": 0.76, "highest_filled_orbital": {"eV": 1.02, "percent_on_the_guest": 26}, "lowest_empty_orbital": {"eV": 2.44, "percent_on_the_guest": 32}}, "-1": {"nearest_atoms_Å": {"Ga": [1.92, 1.92, 2.04, 2.04]}, "guest_off_its_site_Å": 0.01, "largest_move_of_a_host_atom_Å": 0.1, "the_cell's_moment_μB": 1, "moment_on_the_guest_μB": 0.38, "highest_filled_orbital": {"eV": 1.52, "percent_on_the_guest": 29}, "lowest_empty_orbital": {"eV": 3.34, "percent_on_the_guest": 35}}, "-2": {"nearest_atoms_Å": {"Ga": [1.88, 1.88, 1.94, 1.94]}, "guest_off_its_site_Å": 0.05, "largest_move_of_a_host_atom_Å": 0.13, "the_cell's_moment_μB": 0, "highest_filled_orbital": {"eV": 2.31, "percent_on_the_guest": 36}, "lowest_empty_orbital": {"eV": 4.93, "percent_on_the_guest": 1}}}}, "HSE06": {"moments_and_shares": "Hirshfeld's and Voronoi's, in our DFT code", "nearest_atoms_of_the_replaced_atom_Å": {"Ga": [1.93, 1.93, 2.07, 2.07]}, "by_charge": {"+6": {"nearest_atoms_Å": {"O": [1.28], "Ga": [2.48]}, "guest_off_its_site_Å": 1.33, "largest_move_of_a_host_atom_Å": 2.55, "the_cell's_moment_μB": 0, "highest_filled_orbital": {"eV": -0.13, "percent_on_the_guest": 0}, "lowest_empty_orbital": {"eV": 5.2, "percent_on_the_guest": 1}}, "+4": {"nearest_atoms_Å": {"Ga": [2.86, 2.86]}, "guest_off_its_site_Å": 1.49, "largest_move_of_a_host_atom_Å": 1.45, "the_cell's_moment_μB": 0, "highest_filled_orbital": {"eV": 1.25, "percent_on_the_guest": 46}, "lowest_empty_orbital": {"eV": 5.52, "percent_on_the_guest": 4}}, "+2": {"nearest_atoms_Å": {"O": [1.47, 1.5], "Ga": [2.0, 2.01]}, "guest_off_its_site_Å": 1.2, "largest_move_of_a_host_atom_Å": 0.81, "the_cell's_moment_μB": 0, "highest_filled_orbital": {"eV": 2.07, "percent_on_the_guest": 36}, "lowest_empty_orbital": {"eV": 5.67, "percent_on_the_guest": 2}}, "-1": {"nearest_atoms_Å": {"Ga": [1.93, 1.93, 2.05, 2.05]}, "guest_off_its_site_Å": 0.01, "largest_move_of_a_host_atom_Å": 0.1, "the_cell's_moment_μB": 1, "moment_on_the_guest_μB": 0.57, "highest_filled_orbital": {"eV": 1.82, "percent_on_the_guest": 43}, "lowest_empty_orbital": {"eV": 4.51, "percent_on_the_guest": 50}}, "-2": {"nearest_atoms_Å": {"Ga": [1.89, 1.89, 1.95, 1.95]}, "guest_off_its_site_Å": 0.05, "largest_move_of_a_host_atom_Å": 0.13, "the_cell's_moment_μB": 0, "highest_filled_orbital": {"eV": 2.67, "percent_on_the_guest": 51}, "lowest_empty_orbital": {"eV": 6.06, "percent_on_the_guest": 1}}}}, "DD-RSH-CAM": {"moments_and_shares": "Hirshfeld's and Voronoi's, in our DFT code", "nearest_atoms_of_the_replaced_atom_Å": {"Ga": [1.93, 1.93, 2.07, 2.07]}, "by_charge": {"+6": {"nearest_atoms_Å": {"O": [1.28], "Ga": [2.48]}, "largest_move_of_a_host_atom_Å": 2.59, "the_cell's_moment_μB": 0, "highest_filled_orbital": {"eV": -0.14, "percent_on_the_guest": 0}, "lowest_empty_orbital": {"eV": 6.5, "percent_on_the_guest": 1}}, "+4": {"nearest_atoms_Å": {"Ga": [2.87, 2.87]}, "guest_off_its_site_Å": 1.53, "largest_move_of_a_host_atom_Å": 1.46, "the_cell's_moment_μB": 0, "highest_filled_orbital": {"eV": 1.6, "percent_on_the_guest": 50}, "lowest_empty_orbital": {"eV": 6.86, "percent_on_the_guest": 4}}, "+2": {"nearest_atoms_Å": {"O": [1.46, 1.49], "Ga": [2.02, 2.03]}, "guest_off_its_site_Å": 1.19, "largest_move_of_a_host_atom_Å": 0.83, "the_cell's_moment_μB": 0, "highest_filled_orbital": {"eV": 2.47, "percent_on_the_guest": 38}, "lowest_empty_orbital": {"eV": 7.0, "percent_on_the_guest": 2}}, "-1": {"nearest_atoms_Å": {"Ga": [1.94, 1.94, 2.06, 2.06]}, "guest_off_its_site_Å": 0.02, "largest_move_of_a_host_atom_Å": 0.1, "the_cell's_moment_μB": 1, "moment_on_the_guest_μB": 0.59, "highest_filled_orbital": {"eV": 2.13, "percent_on_the_guest": 46}, "lowest_empty_orbital": {"eV": 5.99, "percent_on_the_guest": 50}}, "-2": {"nearest_atoms_Å": {"Ga": [1.9, 1.9, 1.95, 1.96]}, "guest_off_its_site_Å": 0.05, "largest_move_of_a_host_atom_Å": 0.14, "the_cell's_moment_μB": 0, "highest_filled_orbital": {"eV": 3.02, "percent_on_the_guest": 53}, "lowest_empty_orbital": {"eV": 7.38, "percent_on_the_guest": 1}}}}}, "structure": {"host": {"relaxed_in": "r²SCAN", "relaxed_by": "our DFT code", "cell": {"a": 4.986, "c": 13.444}, "sites": [["Ga", "12c", 0, 0, 0.1446], ["O", "18e", 0.3036, 0, 0.25]], "starting_structure": "a measured one from the Crystallography Open Database"}, "defect_in_r²SCAN": {"supercell_vectors_Å": [[-4.986, -8.635, 0.0], [-9.971, 0.0, 0.0], [-4.986, -2.878, -8.962]], "the_16_nearest_atoms_from_the_guest_by_charge_Å": {"+6": [["O", 0.81, -0.77, -0.65], ["O", -1.04, 0.42, -0.63], ["O", 0.24, 0.46, 1.19], ["Ga", -0.61, 2.39, 0.2], ["O", 1.11, 2.25, -0.63], ["Ga", -0.66, -0.91, 2.37], ["Ga", -0.58, -0.67, -2.51], ["Ga", 2.02, 0.84, -1.6], ["O", 0.33, -2.28, 1.59], ["Ga", 1.88, -2.27, 0.28], ["O", -2.36, -0.9, 1.57], ["O", 0.44, 0.76, -2.9], ["O", 2.61, -0.91, 1.61], ["Ga", 2.04, 0.67, 2.48], ["O", -2.03, 2.09, 1.56], ["O", 0.11, -2.33, -2.79]], "+4": [["O", -0.73, 1.1, 0.03], ["O", -0.73, -1.1, -0.03], ["O", 0.92, -1.46, 2.27], ["O", 0.92, 1.46, -2.27], ["O", 0.72, -1.58, -2.28], ["Ga", -0.06, 0.0, 2.87], ["O", 0.72, 1.58, 2.28], ["Ga", -0.06, 0.0, -2.88], ["O", -1.83, 0.12, -2.28], ["O", -1.82, -0.12, 2.29], ["Ga", -0.02, -2.82, -0.89], ["Ga", -0.02, 2.82, 0.89], ["Ga", 2.39, 1.5, -0.94], ["Ga", 2.4, -1.5, 0.94], ["Ga", -2.55, 1.37, -0.88], ["Ga", -2.56, -1.38, 0.89]], "+2": [["O", -0.98, -0.73, -0.84], ["O", 1.05, 0.24, -1.05], ["Ga", 0.28, 1.99, 0.17], ["Ga", 0.48, -1.09, 1.62], ["Ga", -2.28, 0.62, -0.57], ["Ga", 0.41, -1.12, -2.28], ["O", -1.22, 1.95, -1.41], ["O", 2.31, -0.98, 1.01], ["O", 2.06, 1.71, 0.93], ["O", -0.42, -2.69, 0.93], ["Ga", 2.91, 0.37, -0.39], ["O", -2.85, -0.81, 0.91], ["O", 1.35, -2.5, -1.34], ["Ga", -2.14, -2.46, 0.18], ["O", 1.1, 0.29, 3.12], ["Ga", -2.26, 0.4, 2.43]], "0": [["Ga", 0.9, -1.5, 0.87], ["Ga", 0.89, 1.52, -0.86], ["Ga", -1.61, 0.06, -1.45], ["Ga", -1.61, -0.03, 1.47], ["O", -2.35, -1.29, 0.01], ["O", -2.35, 1.31, 0.01], ["O", -0.64, -1.46, 2.32], ["O", -0.64, 1.49, -2.3], ["O", 1.67, 0.15, -2.27], ["O", -0.84, -1.55, -2.22], ["O", 1.67, -0.12, 2.29], ["O", -0.84, 1.57, 2.24], ["O", 2.64, 1.33, 0.0], ["O", 2.65, -1.31, 0.02], ["O", 0.13, -3.05, 0.02], ["O", 0.13, 3.07, 0.0]], "-1": [["Ga", 0.99, 1.43, -0.8], ["Ga", 0.99, -1.43, 0.8], ["Ga", -1.51, 0.06, -1.37], ["Ga", -1.51, -0.06, 1.37], ["O", -2.36, 1.36, 0.01], ["O", -2.37, -1.36, -0.01], ["O", -0.57, -1.48, 2.32], ["O", -0.57, 1.48, -2.32], ["O", -0.78, -1.57, -2.24], ["O", -0.78, 1.57, 2.24], ["O", 1.77, 0.12, -2.3], ["O", 1.77, -0.12, 2.31], ["O", 0.21, 3.04, 0.0], ["O", 0.21, -3.05, 0.0], ["O", 2.76, -1.33, 0.01], ["O", 2.77, 1.32, -0.01]], "-2": [["Ga", 1.01, -1.42, 0.71], ["Ga", 1.01, 1.42, -0.72], ["Ga", -1.37, 0.0, 1.37], ["Ga", -1.37, 0.01, -1.37], ["O", -2.31, 1.39, 0.01], ["O", -2.32, -1.4, -0.02], ["O", -0.51, -1.49, 2.33], ["O", -0.51, 1.49, -2.34], ["O", -0.73, -1.64, -2.32], ["O", -0.74, 1.65, 2.32], ["O", 1.84, -0.12, 2.31], ["O", 1.83, 0.12, -2.31], ["O", 0.26, 3.08, 0.01], ["O", 0.26, -3.09, -0.02], ["O", 2.83, 1.32, -0.01], ["O", 2.83, -1.33, 0.0]]}}}, "notes": {"on all the methods": ["Charges from +6 to −2 were calculated, in a supercell of 80 atoms whose images lie 10.0 Å apart. There, at one mean-value k-point, away from Γ, VASP relaxed 142 defect structures with PBEsol, and then, with r²SCAN, the best at each charge that the defect held. A relaxation stops, often at its first step in the second functional, once it is predicted to gain under 4 meV more in the first or 8 meV in the second (16 after its first step), and that gain is counted. One that runs out of steps may have up to 50 meV left. The size correction (after Kumagai and Oba) uses a static permittivity of 12.3 to 18.1 by axis. Of the structures in PBEsol, 64 began from random distortions, at charges of +6, +4, +3, +2, +1, 0, −1 and −2, and five of these came to no usable end. Where PBEsol left other forms near the best there, the lowest few were relaxed in r²SCAN too. Last, 14 in PBEsol began from the best structure of a nearby charge. That stage, with its finds carried to nearby charges, lowered the first supercell's own state by 1.19 eV at +6, 1.23 eV at +5 and 0.44 eV at +4.", "Only the nearest neighbours are listed, so longer bonds may be left out.", "Every value leaves out spin–orbit coupling, which in r²SCAN hardly changes the host's gap.", "The host was relaxed with its symmetry kept. On a coarser k-mesh that both codes took, VASP's gap with the supercell's PAW files differs from our DFT code's in HSE06 by −0.019 eV (−0.4%), and in DD-RSH-CAM by −0.041 eV (−0.7%). The conduction-band bottom is set by our DFT code's gap, so depths below it from VASP's cells would change by as much against VASP's own.", "DD-RSH-CAM's share of exact exchange comes from the electronic permittivity in r²SCAN, and wasn't made self-consistent. Fitted to the screening in the random-phase approximation on r²SCAN's bands, its inverse range is 1.53 Å⁻¹.", "The search can still miss a lower structure. In 91 settled defects of a random sample, twelve further random starting structures at each charge that they held lowered the least energy at some Fermi level by over 0.1 eV in 11, in r²SCAN's first supercell. The median of those falls was 0.4 eV (17% of the gap), and the largest 1.9 eV. Counting unstable charges too, 27 of 424 states fell by over 0.1 eV. This record's values include no such further random structures.", "At a charge of +4, the stage with random starts replaced the search's earlier state, for a gain of under 0.5 eV. That earlier state didn't go on to any larger supercell or hybrid, where it could be the lower. ", "To scale any error here, 0.1 eV is 2.2% of this crystal's gap in HSE06. The tests and other runs of ours that the methods' notes cite mostly used earlier builds of the programs."], "on r²SCAN": ["Aligned by the mean electrostatic potential, HSE06's valence-band top lies 0.80 eV below r²SCAN's, and its conduction-band bottom 0.29 eV above r²SCAN's, whose gap is 3.54 eV with the supercell's settings. Unless it is said below, a deep level stays put while those edges move, so its depth changes by that edge's shift.", "With r²SCAN, VASP also relaxed the states that are stable or nearly so in a larger supercell, of 190 atoms whose images lie 13.3 Å apart, and corrected them likewise. That changed their energies by +0.06 eV at +6, −0.01 eV at +5, −0.05 eV at +4, +0.10 eV at +3, +0.09 eV at +2, +0.02 eV at +1, −0.03 eV at 0, −0.04 eV at −1 and −0.04 eV at −2. The results include those changes, while the structures and the relaxation that follows a capture are the first cell's. Any other charge takes the change of the nearest one that was repeated. Counting from the valence-band top, the first cell alone gave (+6/+4) at 1.90 eV; (+4/+2) at 2.51 eV; (+2/0) at 2.80 eV; (0/−1) at 2.83 eV; (−1/−2) at 3.99 eV.", "The level (+6/+4) takes more than one electron at once (negative U), and there the charge +5 lies 0.59 eV higher. The level (+4/+2) takes more than one electron at once (negative U), and there the charge +3 lies 0.12 eV higher. The level (+2/0) takes more than one electron at once, but there the charge +1 lies 0.06 eV higher, so near that a negative U isn't shown.", "At a charge of −2, it has 4 Ga at 1.88 to 1.94 Å, where O had 4 Ga at 1.93 to 2.07 Å. At a charge of −1, with one unpaired electron and 59% of the atoms' spin on one C, it has 4 Ga at 1.92 to 2.04 Å, where O had 4 Ga at 1.93 to 2.07 Å. At a charge of 0, with two unpaired electrons and 55% of the atoms' spin on one C, it has 4 Ga at 1.95 to 2.18 Å, where O had 4 Ga at 1.93 to 2.07 Å. At a charge of +2, it has 2 O at 1.49 Å and 2 Ga at 2.01 Å, where O had 4 Ga at 1.93 to 2.07 Å (of which 2 Ga are now 2.43 to 3.34 Å away), and lies 1.2 Å off the site, and one O atom has moved 0.8 Å towards the defect's site.", "Of that relaxation, 0.37 eV is the correction for the cell's size, mostly for the ions' polarisation beyond it. The motion and its forces are only those within the cell. By the forces that set off that motion, the phonons' mean energy is 82 meV, and so the Huang–Rhys factor is 14. That makes the band 0.71 eV wide at half its height in the cold, and 0.74 eV at 300 K. The two states' parabolas cross 0.40 eV up, which is the classical barrier to capture without light. Any error in HSE06's gap passes into these energies. That isn't among the levels above, since the state at a charge of +3 misses being stable by 0.12 eV where it comes nearest. In that state, with one unpaired electron and 42% of the atoms' spin on one C, it has 2 O at 1.40 Å, where O had 4 Ga at 1.93 to 2.07 Å (of which 4 Ga are now 2.13 to 3.50 Å away), and lies 1.3 Å off the site, and one O atom has moved 0.8 Å towards the defect's site. Stiff modes rule the phonons' mean energy, so the Huang–Rhys factor is a lower bound. The hole is taken from its band's edge, though by this method it first traps itself in this crystal, by 0.56 eV, which would lower the zero-phonon line by as much. In our tests of an earlier version of this method in GaN, emission peaks were 0.15 to 0.9 eV too low, or 4 to 26% of its gap.", "At a charge of +6 the correction for the cell's size is 4.2 eV. It takes the charge as a point, and hasn't been tested here at so high a charge, so what rests on that state is less sure than usual.", "O₂ is taken as no richer than at 1000 K and 1 bar, and all else is at 0 K. With the Fermi level less than 1.60 eV above the valence-band top its energy is below zero, so it would form until it had pushed the Fermi level back.", "The size correction reaches 4.2 eV in the first supercell, so the energy at a charge of +6, +5 and +4 is less sure. Its structure at a charge of +6 isn't described here, and may differ by bonds that are broken or made. HSE06 often makes so wide a gap too narrow, by a few tenths of an eV or, in the widest, by over 2 eV, so levels may lie further from one edge or both than is given, and one just inside the true gap may be missed. The edges' error also passes into the formation energies of charged states, and of those with a shallow or localised carrier.", "The chemical potentials rest on energies at 0 K in r²SCAN, by our DFT code, of the elements, the host and any competing phases, each relaxed within its symmetry and searched for lower magnetic states in small cells. Those phases were picked from lists of known and predicted crystals by earlier calculations and learned potentials' estimates, so one may have been missed. Unmeasured cells that seem to be only the host with a little of the guest weren't counted.", "The potentials depend on a compound of which our lists have no measured structure. If it isn't really so stable, the defect would usually cost less.", "By these energies, which may misrank them, this crystal lies at least 17 meV per atom above another form of its formula. Competing phases that are at least four fifths that formula were raised by as much for that part of their atoms, or that difference would count many times over."], "on HSE06": ["Our DFT code then relaxed the perfect cell and ten of the defect's structures in HSE06, on the same lattice. The perfect cell's atoms hardly moved. The valence-band top and the gap of 4.64 eV are HSE06's by our DFT code for the crystal's own cell, whose atoms were relaxed likewise, but on a k-mesh and with its symmetry kept. That hardly changed the gap.", "At each structure's end our DFT code searched for a lower electronic state, with the net spin free. The atoms were held in that search, so it can miss a state that is lower only once they have moved. For the states that count it found none more than 0.03 eV lower.", "With r²SCAN, VASP also relaxed the states that are stable or nearly so in a larger supercell, of 190 atoms whose images lie 13.3 Å apart, and corrected them likewise. That changed their energies by +0.06 eV at +6, −0.01 eV at +5, −0.05 eV at +4, +0.10 eV at +3, +0.09 eV at +2, +0.02 eV at +1, −0.03 eV at 0, −0.04 eV at −1 and −0.04 eV at −2. HSE06 wasn't run in that cell, and its energies at those charges are given the same changes. Any other charge takes the change of the nearest one that was repeated.", "It takes more than one electron at once (negative U), and there the charge +5 lies 0.79 eV higher. (+4/+2) lies 2.61 eV above the valence-band top and 2.03 eV below the conduction-band bottom. It takes more than one electron at once (negative U), and there the charge +3 lies 0.17 eV higher. (+2/−1) lies 2.94 eV above the valence-band top and 1.70 eV below the conduction-band bottom. It takes more than one electron at once (negative U), and there the charge +1 lies 0.18 eV higher and 0 lies 0.03 eV higher. (−1/−2) lies 3.86 eV above the valence-band top and 0.78 eV below the conduction-band bottom.", "Counting from the valence-band top, the study from r²SCAN's energies, in the same gap, has (+6/+4) at 1.84 eV; (+4/+2) at 2.58 eV; (+2/0) at 2.74 eV; (0/−1) at 2.82 eV; (−1/−2) at 3.99 eV.", "At a charge of −2, it has 4 Ga at 1.89 to 1.95 Å, where O had 4 Ga at 1.93 to 2.07 Å. At a charge of −1, with one unpaired electron and 57% of the atoms' spin on one C, it has 4 Ga at 1.93 to 2.05 Å, where O had 4 Ga at 1.93 to 2.07 Å. At a charge of +6, it has 3 O at 1.28 Å, where O had 4 Ga at 1.93 to 2.07 Å (of which 4 Ga are now 2.64 to 2.96 Å away), and lies 1.3 Å off the site, and one O atom has moved 2.6 Å towards the defect's site.", "At a charge of 0 it can rearrange, but the best such structure that was found misses being stable by 0.03 eV where it comes nearest: it has 1 O at 1.61 Å and 3 Ga at 1.88 to 2.01 Å, where O had 4 Ga at 1.93 to 2.07 Å (of which 1 Ga is now 3.01 Å away), and lies 0.8 Å off the site.", "The defect's own relaxation in HSE06 gained 0.06 eV at +6, 0.06 eV at +5, 0.04 eV at +4, 0.04 eV at +3, 0.06 eV at +2, 0.04 eV at +1, 0.04 eV at 0, 0.01 eV at −1 and 0.02 eV at −2.", "The following capture's numbers are only for information, and aren't settled, since one of its two states isn't counted as stable. At a charge of +2 the defect can capture a hole from the valence-band top, which frees 2.44 eV. Of that relaxation, 0.36 eV is the correction for the cell's size, mostly for the ions' polarisation beyond it. The motion and its forces are only those within the cell. By the forces that set off that motion, the phonons' mean energy is 91 meV, and so the Huang–Rhys factor is 14. That makes the band 0.80 eV wide at half its height in the cold, and 0.83 eV at 300 K. The two states' parabolas cross 0.26 eV up, which is the classical barrier to capture without light. Any error in HSE06's gap passes into these energies. This capture is at the level (+3/+2), 2.44 eV above the valence-band top and 2.20 eV below the conduction-band bottom. That isn't among the levels above, since the state at a charge of +3 misses being stable by 0.17 eV where it comes nearest. In that state, with one unpaired electron and 40% of the atoms' spin on one C, it has 2 O at 1.39 Å, where O had 4 Ga at 1.93 to 2.07 Å (of which 4 Ga are now 2.14 to 3.50 Å away), and lies 1.3 Å off the site, and one O atom has moved 0.8 Å towards the defect's site.", "At a charge of +6 the correction for the cell's size is 4.1 eV. It takes the charge as a point, and hasn't been tested here at so high a charge, so what rests on that state is less sure than usual.", "HSE06 often makes so wide a gap too narrow, by a few tenths of an eV or, in the widest, by over 2 eV, so levels may lie further from one edge or both than is given, and one just inside the true gap may be missed."], "on DD-RSH-CAM": ["Our DFT code then relaxed the perfect cell and eleven of the defect's structures in DD-RSH-CAM, on the same lattice. The perfect cell's atoms moved by up to 0.01 Å, which gained 0.00 eV, and the defect's structures were given the same moves beforehand. The valence-band top and the gap of 5.89 eV are DD-RSH-CAM's by our DFT code for the crystal's own cell, whose atoms were relaxed likewise, but on a k-mesh and with its symmetry kept. That hardly changed the gap. DD-RSH-CAM's share of exact exchange falls from 100% at short range to 25% at long range, which is the inverse of the crystal's electronic permittivity, and is half way between at 0.3 Å.", "At each structure's end our DFT code searched for a lower electronic state, with the net spin free. The atoms were held in that search, so it can miss a state that is lower only once they have moved. For the states that count it found none more than 0.03 eV lower.", "At a charge of 0 the defect was also relaxed from the structure and spin that it has in HSE06, which gave no clearly lower state that it holds tightly.", "With r²SCAN, VASP also relaxed the states that are stable or nearly so in a larger supercell, of 190 atoms whose images lie 13.3 Å apart, and corrected them likewise. That changed their energies by +0.06 eV at +6, −0.01 eV at +5, −0.05 eV at +4, +0.10 eV at +3, +0.09 eV at +2, +0.02 eV at +1, −0.03 eV at 0, −0.04 eV at −1 and −0.04 eV at −2. DD-RSH-CAM wasn't run in that cell, and its energies at those charges are given the same changes. Any other charge takes the change of the nearest one that was repeated.", "As the Fermi level rises through the gap, the defect's charge goes from +6 to +4, then +2, then −1, then −2. (+6/+4) lies 3.24 eV above the valence-band top and 2.66 eV below the conduction-band bottom. It takes more than one electron at once (negative U), and there the charge +5 lies 0.79 eV higher. (+4/+2) lies 3.58 eV above the valence-band top and 2.32 eV below the conduction-band bottom. It takes more than one electron at once (negative U), and there the charge +3 lies 0.16 eV higher. (+2/−1) lies 3.86 eV above the valence-band top and 2.03 eV below the conduction-band bottom. It takes more than one electron at once (negative U), and there the charge +1 lies 0.19 eV higher and 0 lies 0.14 eV higher. (−1/−2) lies 4.87 eV above the valence-band top and 1.03 eV below the conduction-band bottom.", "Counting from the valence-band top, the study from r²SCAN's energies, in HSE06's gap of 4.6 eV, has (+6/+4) at 1.84 eV; (+4/+2) at 2.58 eV; (+2/0) at 2.74 eV; (0/−1) at 2.82 eV; (−1/−2) at 3.99 eV. That puts (+6/+4) 2.80 eV, (+4/+2) 2.06 eV, (+2/0) 1.90 eV, (0/−1) 1.82 eV and (−1/−2) 0.65 eV below HSE06's conduction-band bottom.", "At a charge of −2, it has 4 Ga at 1.90 to 1.96 Å, where O had 4 Ga at 1.93 to 2.07 Å. At a charge of −1, with one unpaired electron and 58% of the atoms' spin on one C, it has 4 Ga at 1.94 to 2.06 Å, where O had 4 Ga at 1.93 to 2.07 Å.", "The defect's own relaxation in DD-RSH-CAM gained 0.19 eV at +6, 0.17 eV at +5, 0.14 eV at +4, 0.08 eV at +3, 0.11 eV at +2, 0.08 eV at +1, 0.06 eV at 0, 0.03 eV at −1 and 0.05 eV at −2.", "The following capture's numbers are only for information, and aren't settled, since one of its two states isn't counted as stable. At a charge of +2 the defect can capture a hole from the valence-band top, which frees 3.42 eV. The atoms then move, by 2.3 amu^½ Å in mass-weighted distance, and give 1.38 eV to phonons, so the emission peaks at 2.04 eV. Of that relaxation, 0.37 eV is the correction for the cell's size, mostly for the ions' polarisation beyond it. The motion and its forces are only those within the cell. By the forces that set off that motion, the phonons' mean energy is 94 meV, and so the Huang–Rhys factor is 15. That makes the band 0.85 eV wide at half its height in the cold, and 0.87 eV at 300 K. The two states' parabolas cross 0.75 eV up, which is the classical barrier to capture without light. Any error in DD-RSH-CAM's gap passes into these energies. This capture is at the level (+3/+2), 3.42 eV above the valence-band top and 2.47 eV below the conduction-band bottom. That isn't among the levels above, since the state at a charge of +3 misses being stable by 0.16 eV where it comes nearest. In that state, with one unpaired electron and 42% of the atoms' spin on one C, it has 2 O at 1.38 Å, where O had 4 Ga at 1.93 to 2.07 Å (of which 4 Ga are now 2.16 to 3.50 Å away), and lies 1.3 Å off the site, and one O atom has moved 0.8 Å towards the defect's site.", "At a charge of +6 the correction for the cell's size is 4.2 eV. It takes the charge as a point, and hasn't been tested here at so high a charge, so what rests on that state is less sure than usual.", "In our tests on oxides of Zn, Cd or main-group metals, DD-RSH-CAM's gap was usually wider than the measured one, in nine of them by 0.7 eV on average. So this gap may be too wide, and levels may lie nearer one edge or both than is given."]}, "run_times": ["HSE06 single point, with a search for lower states, in our DFT code, 2 runs (80 atoms): 14 to 17 s each on one H200.", "HSE06 relaxation, with a search for lower states, in our DFT code, 9 runs (80 atoms): 13 to 26 s each on one H200.", "HSE06 band edges of the host in our DFT code (10 atoms): 11 s on 16 vCPUs (AMD EPYC).", "HSE06 relaxation of the host's own cell in our DFT code (10 atoms): 19 s on 8 vCPUs (AMD EPYC).", "HSE06 relaxation, with a search for lower states, in our DFT code, 2 runs (80 atoms): 605 to 1,238 s each on 8 vCPUs (Intel Xeon).", "DD-RSH-CAM single point, with a search for lower states, in our DFT code, 2 runs (80 atoms): 18 to 19 s each on one H200.", "DD-RSH-CAM relaxation, with a search for lower states, in our DFT code, 10 runs (80 atoms): 13 to 46 s each on one H200.", "DD-RSH-CAM band edges of the host in our DFT code (10 atoms): 16 s on 16 vCPUs (AMD EPYC).", "DD-RSH-CAM relaxation of the host's own cell in our DFT code (10 atoms): 51 s on 8 vCPUs (AMD EPYC).", "DD-RSH-CAM band edges of the host in our DFT code (10 atoms): 34 s on 8 vCPUs (AMD EPYC).", "DD-RSH-CAM relaxation, with a search for lower states, in our DFT code, 2 runs (80 atoms): 775 to 1,323 s each on 8 vCPUs (Intel Xeon).", "HSE06 single point of a reference in our DFT code, 2 runs (2 to 4 atoms): 10 to 24 s each on 8 vCPUs (AMD EPYC).", "r²SCAN single point, with a search for lower states, in our DFT code, 7 runs (80 atoms): 42 to 161 s each on 8 vCPUs (AMD EPYC, Intel Xeon).", "r²SCAN single point of a reference in our DFT code, 2 runs (2 to 4 atoms): 4 to 9 s each on 8 vCPUs (AMD EPYC).", "G₀W₀ of the host in our DFT code (10 atoms): 5 s on 16 vCPUs (AMD EPYC).", "G₀W₀ of a doped supercell in our DFT code, 3 runs (80 atoms): 46 to 56 s each on 16 vCPUs (AMD EPYC)."]}